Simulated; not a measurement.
{"formula": "CaInNpCl6", "space_group": "P-31c", "property": "relaxed structure and formation energy", "method": {"name": "r²SCAN+U (U = 1 eV on Np)", "program": "dft", "known_error": "On 18 oxides and halides of Np and Pu in our tests, each left out of the fit of its elements' energies, it missed measured formation enthalpies by 0.04 eV per atom on average, but, partly against estimated enthalpies, it put some halides 0.05 to 0.27 too low."}, "notes": ["A learned potential took the relaxation's first steps, and DFT finished it. No distortion of lower symmetry was looked for, except any that an order of spins or orbitals brings, so the crystal may be unstable against one.", "The values with spin–orbit coupling rest on a further run, with no atom moved and the spins started along c. All the others leave it out.", "The hull is built from a list of measured and predicted phases of these elements, in the same method. Most of those were relaxed by a learned potential and then loosely by DFT, which in a few left the potential's cell as it was.", "The energies of the metals with a U, and of O₂, F₂ and Cl₂, each have a shift that is fitted to measured formation enthalpies.", "In our tests on halides, partly against estimated enthalpies, the method favoured trivalent Np too much, by up to 0.25 eV per atom, which bears on the energy above the hull.", "The formation energy is relative to fcc Ca, tetragonal In, Np's fitted energy and Cl₂'s fitted energy.", "Our list of phases has no other structure of this formula, so none was compared.", "The moments on neptunium are the spins alone, without the orbital moment, which opposes the spin and is usually as large or larger. The real moments on neptunium, and their order, may be quite different, or they may vanish.", "Neptunium has no stable isotope, so this crystal is radioactive.", "The formation energy isn't corrected for spin–orbit coupling.", "In our tests on NpO₂ and PuO₂, the gap in r²SCAN+U was 0.9 to 1.4 eV too narrow (against the measured gaps in McCleskey et al., J. Appl. Phys. 113, 013515, 2013).", "With spin–orbit coupling a gap in r²SCAN+U is usually too narrow, so it needn't be nearer the real one than the gap without.", "r²SCAN+U can choose the wrong magnetic order, or give one to a crystal that really has none."], "caution": "Some of these results are doubtful; see the notes after them.", "structure": {"cell": {"a": 7.26, "c": 13.132}, "sites": [["Ca", "2c", "1/3", "2/3", 0.25], ["In", "2b", 0, 0, 0], ["Np", "2d", "2/3", "1/3", 0.25], ["Cl", "12i", -0.0027, 0.3656, 0.6357]], "relaxed_in": "r²SCAN+U (U = 1 eV on Np)", "before_relaxation": {"source": "a calculated one from the Alexandria database", "space_group": "P-31c", "cell": {"a": 7.24, "c": 13.554}, "sites": [["Ca", "2c", "1/3", "2/3", 0.25], ["In", "2b", 0, 0, 0], ["Np", "2d", "2/3", "1/3", 0.25], ["Cl", "12i", 0.0016, 0.3686, 0.6382]]}}, "values": {"formation_energy_eV_per_atom": -2.165, "energy_above_hull_meV_per_atom": 52, "band_gap_eV": 2.87, "gap_is_direct": true, "least_direct_gap_eV": 2.87, "density_g_per_cm3": 3.35, "volume_Å3_per_atom": 33.3, "magnetic_order": "ferromagnetic", "kind_of_order_is_decided_in_this_method": false, "net_moment_μB_per_formula_unit": 4.0, "band_gap_with_spin_orbit_eV": 2.73, "dimensions_of_bonding": 3, "is_polar": false, "nearest_neighbours_Å": {"Ca–Cl": 2.74, "Np–Cl": 2.77, "In–Cl": 3.21}, "neighbours": {"Ca": "6 Cl at 2.74 Å [CaCl₆ octahedron, angles 81 to 94°]", "In": "6 Cl at 3.21 Å [InCl₆ octahedron]", "Np": "6 Cl at 2.77 Å [NpCl₆ octahedron, angles 80 to 94°]", "Cl": "1 Ca at 2.74 Å, 1 Np at 2.77 Å and 1 In at 3.21 Å"}, "lowest_mixture_of_other_formulas": [{"formula": "CaInCl3", "space_group": "Cmcm", "share_of_atoms": 0.556, "formation_energy_eV_per_atom": -2.022, "structure_is_by_analogy": true}, {"formula": "NpCl3", "space_group": "P6_3/m", "share_of_atoms": 0.444, "formation_energy_eV_per_atom": -2.461, "structure_is_from": "the Materials Project"}], "energy_above_that_mixture_meV_per_atom": 52}, "notes_on_the_results": {"notes": ["Through its 6 Cl, Ca shares edges with 3 Np, and corners with 6 In. Through its 6 Cl, In shares corners with 6 Ca and 6 Np. Through its 6 Cl, Np shares edges with 3 Ca, and corners with 6 In.", "The magnetic order is undecided, since the lowest states are too close to rank with confidence. The spins lie 7.3 Å or more apart and hardly couple, so they would be paramagnetic at all but the lowest temperatures.", "Occupations of the f shells' natural orbitals, out of 1 for each spin, with U = 1 eV on Np: Np, majority 1.00 × 2, 0.99 × 2, 0.04, 0.02 × 2 and minority 0.04, 0.03 × 2, 0.01 × 3, 0.00. These 5f orbitals are found without spin–orbit coupling, which would mix them, so the real states are combinations of them.", "The electrons with a U may settle in several states, and this is the lowest that a search found in this cell.", "The band gap is direct, at a point near k = (0.13, 0.13, 0.02). Both edges of the gap belong to the majority spin. The conduction bands are as low at a point near k = (0.5, −0.22, 0.25), to within 0.01 eV. Here k is in the reciprocal axes of the conventional cell."]}, "run_times": {"relaxation_and_ground_state": ["The learned potential PET-OMat, first guess at the structure, which DFT may not use (18 atoms): 13 s on 4 vCPUs (Intel Xeon).", "r²SCAN+U single point, 8 runs (18 atoms, spin-polarised): from 25 s (12 k-points, light settings) to 1.7 min (32 k-points) on 4 vCPUs (Intel Xeon), summing to 6.8 min.", "r²SCAN+U single point, 4 runs (36 atoms, spin-polarised, light settings): from 19 s (9 k-points) to 71 s (16 k-points) on 16 vCPUs (Intel Xeon), summing to 2.2 min.", "r²SCAN+U search for the lowest filling of the orbitals, 2 runs (18 atoms, 2×2×2 k-mesh, spin-polarised, light settings): 26 to 61 s each on 4 vCPUs (Intel Xeon).", "r²SCAN+U relaxation, 3 runs (18 atoms, spin-polarised): from 55 s (75 k-points, 2 steps) to 2.4 min (32 k-points, 8 steps) on 16 vCPUs (Intel Xeon), summing to 4.8 min.", "r²SCAN+U single point with band energies, 3 runs (18 atoms, spin-polarised): from 26 s (12 k-points, bands at 14 k-points) to 73 s (75 k-points, bands at 37 k-points) on 16 vCPUs (Intel Xeon), summing to 2.5 min.", "r²SCAN+U+SOC single point with band energies, 2 runs (18 atoms, 12 k-points): 80 s (bands at 14 k-points) and 14 min (with a search for the band edges over many further k-points) on 16 vCPUs.", "Together these used 7.2 vCPU-hours."]}}